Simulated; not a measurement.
{"formula": "YPdGa6", "space_group": "P4/mmm", "property": "orbital make-up of the electronic states", "method": {"name": "r²SCAN, with Löwdin's projections of the states", "program": "our DFT code", "known_error": "In our tests on 61 crystals, our DFT code and VASP agreed within 0.05 eV on a centre and 1 point on a share nine times in ten, but another choice of orbitals often changes a share by 10 to 60% of itself, and typically moves a centre by 0.1 eV, or by 0.3 for an early metal's d and 0.7 for a metal's p."}, "notes": ["Our DFT code projects the states on free atoms' orbitals, made orthogonal by Löwdin's method, and our own script averages over energy, so counts and shares are approximate.", "A shell's centre is the mean energy of the middle 80% of its filled states, over all its element's atoms, and its marks are the means around their 10% and 90% points. Its count includes its share of the bonds, so a formally empty shell has one too.", "Energies are from the Fermi level, and states are counted down to −12 eV, or −17 for Y 4d, Ga 4s and Ga 4p. A shell may have gaps between its marks, so its centre is a mean and needn't be a level. Weight in a distant band can pull a mark far out, and the centre too.", "Densities of states are of both spins, and are converged to about 5%, except beside narrow peaks and in dips. Those at the Fermi level are averaged over about 0.1 eV, so beside a steep edge they take in its tail.", "The rest of the states lies in shells that aren't named, such as most elements' outer s, or in no orbital, as between the atoms. Most metals' empty p shells aren't projected on, so their neighbours' counts and shares take in part of that weight.", "The d shell of Y is wide enough to take in part of the neighbours' states, so its weight in the filled states and at the Fermi level can be too high."], "values": {"filled_shells": {"Y 4d": {"electrons_per_atom": 2.0, "centre_eV": -2.73, "lower_mark_eV": -7.7, "upper_mark_eV": -0.5}, "Pd 4d": {"electrons_per_atom": 9.2, "centre_eV": -4.2, "lower_mark_eV": -5.9, "upper_mark_eV": -2.5}, "Ga 4s": {"electrons_per_atom": 1.0, "centre_eV": -7.13, "lower_mark_eV": -10.4, "upper_mark_eV": -2.3}, "Ga 4p": {"electrons_per_atom": 2.1, "centre_eV": -3.97, "lower_mark_eV": -8.8, "upper_mark_eV": -1.0}}, "states_at_the_fermi_level_per_eV_per_atom": 0.27, "mean_states_per_eV_per_atom_in_ranges_from_the_fermi_level": {"−1.5 to 0 eV": 0.3, "−0.3 to 0 eV": 0.3, "0 to 0.3 eV": 0.24, "0 to 1.5 eV": 0.35}, "shares_at_the_fermi_level_percent": {"Ga 4p": 52, "Ga 4s": 20, "Y 4d": 18, "Pd 4d": 5, "the rest": 5}, "states_at_the_fermi_level_per_eV_per_atom_of_its_element": {"Y 4d": 0.38, "Pd 4d": 0.11, "Ga 4s": 0.071, "Ga 4p": 0.19}}, "structure": {"cell": {"a": 4.287, "c": 7.964}, "sites": [["Y", "1a", 0, 0, 0], ["Pd", "1b", 0, 0, 0.5], ["Ga", "2h", 0.5, 0.5, 0.1489], ["Ga", "4i", 0, 0.5, 0.3264]], "relaxed_in": "r²SCAN", "starting_structure": "a calculated one from the Open Quantum Materials Database"}, "ground_state": {"method": "r²SCAN", "program": "our DFT code", "energy_above_hull_meV_per_atom": 18, "magnetic_order": "none"}, "notes_on_the_results": {"notes": ["Within 1.5 eV of the Fermi level the density of states, per eV and atom and averaged over about 0.1 eV, is highest (0.69) at +1.45 eV. Within 1.5 eV of the Fermi level it is lowest (0.23) at +0.55 eV."]}, "run_times": {"this_property": ["Our DFT code, r²SCAN single point with density of states (8 atoms, 320 k-points, 2,025-point k-mesh for the density of states): 13 s on 16 vCPUs (AMD EPYC)."]}}